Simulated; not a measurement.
{"property": "adsorption energy", "adsorbate": "benzaldehyde", "adsorbate_name": "benzaldehyde", "adsorbate_formula": "C7H6O", "surface": "bare β-Mo₂N(001)", "series": ["Adsorption of aldehydes and ketones on bare β-Mo₂N(001), changing the groups on the carbonyl", "Adsorption of substituted benzenes on bare β-Mo₂N(001), changing the substituent"], "definition": "The energy of the slab with one adsorbate, less those of the relaxed clean slab and the free adsorbate, so that a negative one means binding. It has no zero-point, thermal or spin–orbit term.", "method": "Plane-wave PAW DFT, with a dipole correction and Gaussian smearing of 0.2 eV, extrapolated to none. r²SCAN+rVV10 relaxed the slabs at a cutoff of 570 eV with a shifted 2×2 mesh, and their energies are single points with a Γ-centred 3×3 mesh. rev-vdW-DF2 and vdW-DF2 each relaxed the lowest structure and its references again, with no search of its own (so a looser form may be lower in it) and with the slab scaled to its own lattice, at 510 eV (570 for vdW-DF2). The free adsorbate is in a box, at Γ with 0.01 eV of smearing, relaxed from a conformer that the learned potential OrbMol chose. The DFT code's cutoffs are the middle of a smooth edge, and its single points have its search for lower electronic states. The slab's runs have no spin, though r²SCAN+rVV10 would lower the clean one's free energy at this smearing by 0.04 eV by making it magnetic, which is probably an artefact.", "slab": "The slab was cut from the bulk crystal, with 4 atomic layers. The lowest 2 are held at the bulk's places. The best arrangements from annealing with the learned potential PET-MAD-S were at most 0.01 eV lower in DFT. Its cell has 64 Mo and 32 N, and one adsorbate on one side, which is 0.69 per nm².", "search": "The learned potential PET-MAD with D3 and another learned potential proposed poses from 240 starts and 64 further moves. DFT took a few steps in 10 trials, and went on to relax 3. The search was for the whole molecule, and didn't look for its reactions, whose products may lie much lower. Starts were put in contact, so a barrier may lie between the gas and a structure here.", "known_errors": "Against 5 measured energies of small molecules on RuO₂, IrO₂ and TiN, r²SCAN+rVV10 failed our check. It missed them by 0.47 eV on average (41% of their mean), mostly binding too strongly. The other methods' errors in the energies were 31% in rev-vdW-DF2, 17% in vdW-DF2 and 36% in RPBE. Against the RPA on its own structures, on Cu, Ru, Mo and TiN, r²SCAN+rVV10 bound molecules more strongly by 0.42 eV on average (44%, in 38 cases), and atoms and radicals by 0.45 eV (12%, in 17). rev-vdW-DF2 did so by 21% and 13%. In 70 random cases, two searches that were at least as thorough as this one differed by over 0.05 eV in five (by up to 1.2 eV, or about 50%), and in a sixth only one of them found a minimum with the molecule whole. So a lower structure is missed in a few per cent or more. In 25 cases, 1.3 to 2 times the area moved the energy by 0.02 eV on average (1%), and 0.19 at most. On ten metallic faces two more held layers moved CO's and O's energies by 0.06 eV on average (2%), and by 0.13 at most.", "notes": ["The energies here count from a higher, metastable form."], "adsorption_energy_eV": {"r²SCAN+rVV10": -4.13, "rev-vdW-DF2": -3.67, "vdW-DF2": -2.0}, "agreement": "The 3 functionals agree on the sign. They span 2.13 eV, or 52% of r²SCAN+rVV10's value.", "log10_of_the_desorption_rate_per_s": {"about": "Only an estimate, which takes the binding energy for the barrier. Its prefactor of 1e16 per second is assumed, and could be off by two or three powers of ten. Each 0.1 eV of error in the energy is about another, and r²SCAN+rVV10 mostly binds too strongly, so the true rate is probably higher, and may lie outside the range. A reaction may come first.", "150 °C": {"r²SCAN+rVV10": -33, "range_over_the_functionals": [-33, -8]}, "300 °C": {"r²SCAN+rVV10": -20, "range_over_the_functionals": [-20, -2]}}, "in_r²SCAN+rVV10": {"geometry": {"about": "A bond here is a distance within 0.4 Å of the sum of two covalent radii, or 0.3 Å with H.", "binding": "6 of its C are each bonded to 1 Mo of the surface; its O is bonded to 2 Mo of the surface; 1 of its C is bonded to 2 Mo of the surface.", "bonds_to_the_surface": {"adsorbate C (which had bonds to 2 C and 1 H) to surface Mo (which had 2 N among its neighbours)": {"ang": [2.21, 2.25], "bond_index_ICOBI": [0.54, 0.54]}, "adsorbate O (which had bonds to 1 C) to surface Mo (which had 3 N among its neighbours)": {"ang": [2.24], "bond_index_ICOBI": [0.33]}, "adsorbate C (which had bonds to 2 C and 1 H) to surface Mo (which had 3 N among its neighbours)": {"ang": [2.35, 2.47, 2.48], "bond_index_ICOBI": [0.41, 0.29, 0.29]}, "adsorbate O (which had bonds to 1 C) to surface Mo (which had 2 N among its neighbours)": {"ang": [2.25], "bond_index_ICOBI": [0.3]}, "adsorbate C (which had bonds to 1 C, 1 H and 1 O) to surface Mo (which had 3 N among its neighbours)": {"ang": [2.37], "bond_index_ICOBI": [0.34]}, "adsorbate C (which had bonds to 3 C) to surface Mo (which had 3 N among its neighbours)": {"ang": [2.38], "bond_index_ICOBI": [0.22]}, "adsorbate C (which had bonds to 1 C, 1 H and 1 O) to surface Mo (which had 2 N among its neighbours)": {"ang": [2.65], "bond_index_ICOBI": [0.11]}}, "height_of_its_lowest_O_over_the_outermost_Mo_and_N_ang": 1.56, "its_most_changed_bonds_free_and_adsorbed_ang": {"C–O": [[1.209, 1.354]], "C–C": [[1.384, 1.474], [1.387, 1.474], [1.39, 1.469], [1.397, 1.468]], "C–H": [[1.113, 1.094], [1.083, 1.09], [1.083, 1.09], [1.083, 1.085]]}, "largest_move_in_the_slab_but_for_H_ang": {"N": 0.5}, "shortest_distance_to_its_periodic_images_ang": 5.92}, "parts_of_the_energy_eV": {"straining_the_slab": 1.07, "straining_the_adsorbate": 2.56, "between_its_periodic_images_without_the_slab": -0.01, "joining_the_two_in_those_shapes": -7.75}, "rVV10's_term_within_the_whole_eV": -0.85, "bader_charges_e": {"net_on_the_adsorbate's_atoms": -1.61, "at_its_closest_bonds_before_and_after": {"adsorbate O (which had bonds to 1 C)": [-1.16, -1.19], "adsorbate C (which had bonds to 3 C)": [-0.03, -0.11], "adsorbate C (which had bonds to 2 C and 1 H)": [0.0, -0.2], "surface Mo (which had 3 N among its neighbours)": [0.94, 1.12]}}, "dipole_of_the_free_adsorbate_debye": 3.53, "work_function_clean_and_covered_eV": [3.79, 3.71], "d_band_centre_of_the_clean_site_from_the_fermi_level_eV": {"Mo": -0.34}, "other_relaxed_structures": [{"binding": "Its O is bonded to 1 Mo of the surface; 7 of its C are each bonded to 1 Mo of the surface.", "closest_bonds": ["adsorbate O (which had bonds to 1 C) to surface Mo (which had 3 N among its neighbours), 2.08 Å", "adsorbate C (which had bonds to 2 C and 1 H) to surface Mo (which had 2 N among its neighbours), 2.26 Å"], "energy_from_the_same_zero_eV": -4.13}], "structure": {"about": "In Å, from the slab's nearest atom, with z along the outward normal.", "cell_ang": [[12.014, 0.0, 0.0], [0.0, 12.014, 0.0], [0.0, 0.0, 27.0]], "adsorbate": ["O 2.51 1.52 1.84", "C 1.41 2.26 2.12", "C 0.06 1.79 2.26", "C -0.31 0.38 2.15", "C -1.75 0.07 2.33", "C -2.73 1.08 2.37", "C -2.38 2.50 2.24", "C -0.94 2.83 2.29", "H 1.64 3.20 2.62", "H 0.37 -0.30 2.66", "H -2.00 -0.90 2.73", "H -3.70 0.84 2.79", "H -3.02 3.18 2.80", "H -0.66 3.78 2.74"], "nearest_atoms_of_the_slab": ["Mo 0.00 0.00 0.00", "Mo 2.92 0.06 0.20", "Mo -2.88 2.95 0.09", "Mo 3.03 2.87 0.11", "Mo 0.19 3.04 0.24", "Mo -3.00 -0.06 0.20", "N 1.59 4.66 0.45", "N 4.65 1.49 0.32", "N -1.44 1.48 -0.05", "N 1.55 -1.56 0.46", "N -4.43 4.55 0.46", "N -4.47 -1.55 0.51", "Mo -2.95 -3.02 0.05", "Mo 0.04 6.03 0.05", "Mo 1.57 1.51 -1.64", "Mo -5.94 0.00 0.04", "Mo 0.06 -3.02 0.14", "Mo -2.93 6.00 0.14"]}}, "as_the_other_functionals_relaxed_it": {"rev-vdW-DF2": {"lattice_longer_by_percent": 0.3, "binding": "7 of its C are each bonded to 1 Mo of the surface; its O is bonded to 2 Mo of the surface.", "bond_from_its_C_to_Mo_ang": 2.22}, "vdW-DF2": {"lattice_longer_by_percent": 2.9, "binding": "7 of its C are each bonded to 1 Mo of the surface; its O is bonded to 2 Mo of the surface.", "bond_from_its_C_to_Mo_ang": 2.29}}, "orbital_levels_from_the_vacuum_eV": {"about": "An empty level within 1.2 eV of the vacuum is left out.", "r²SCAN+rVV10": {"free_adsorbate": {"highest_filled": -6.21, "lowest_empty": -2.72}}}, "runs_below": "They are those on the slab with its adsorbate, and any that ran out of memory. The references' had like inputs, and are left out with their warnings. The first steps were stopped after six on purpose, which the DFT code can call a failure.", "run_times": ["relaxations with a learned potential, and not DFT (110 atoms): 32 s on one shared H100.", "search for poses with the learned potential PET-MAD-S 1.6.0 and D3 (110 atoms): 1,090 s on 16 vCPUs (Intel Xeon).", "r²SCAN+rVV10 first steps from several poses in the DFT code, 3 runs (110 atoms): 597 to 6,178 s each on 8 vCPUs (AMD EPYC, Intel Xeon).", "r²SCAN+rVV10 relaxation, 2 runs (110 atoms): 286 to 469 s each on 8 vCPUs (AMD EPYC).", "r²SCAN+rVV10 single point, 2 runs (110 atoms): 766 to 926 s each on 16 vCPUs (Intel Xeon).", "rev-vdW-DF2 relaxation (110 atoms): 281 s on 8 vCPUs (AMD EPYC).", "rev-vdW-DF2 single point (110 atoms): 269 s on 16 vCPUs (Intel Xeon).", "vdW-DF2 relaxation (110 atoms): 575 s on 8 vCPUs (AMD EPYC).", "vdW-DF2 single point (110 atoms): 127 s on 16 vCPUs (AMD EPYC)."]}